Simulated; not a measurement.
{"series": "Ir(CH2CHCH2)(CO)3* → Ir(CO)3* + CH2CHCH2* on Ir(211)", "what_changes": "the layer that covers the face", "about": "These values are gathered from the members' own records, and the series may have further members that aren't given here. A pair of members is compared in the methods that have both. The methods disagree on it if two put it in opposite orders, each by more than any stated margin, and it's otherwise too close to tell if one is within that margin. Signs are counted likewise. A percentage is null where the mean size is within the margin. Agreement between methods doesn't show that they're right.", "quantities": [{"quantity": "the top above the free molecule, in eV", "methods_and_checks": ["Plane-wave PAW DFT. rev-vdW-DF2 made the structures and vibrations, from starts that learned potentials proposed, and r²SCAN+rVV10, optB88-vdW and RPBE are single points on those structures. optB88-vdW is close kin to rev-vdW-DF2, so their agreement shows little. RPBE has no dispersion, so it binds large fragments too weakly, to the slab and to each other. A star marks what is adsorbed. Energies are electronic, with no zero-point energy unless they say so. PET-MAD ran with D3 dispersion. A covered cell keeps its whole layer, and no barrier to getting through that is counted. Against 15 barriers of small molecules on Ru, Rh, Ir and NiAl, derived from measurements (three are those of functionals that match molecular beams, one of them RPBE), the mean absolute error was 0.41 eV (46% of the mean size) in rev-vdW-DF2, 0.50 (55%) in r²SCAN+rVV10, 0.35 (39%) in optB88-vdW and 0.16 (18%) in RPBE. On average rev-vdW-DF2 put the 7 from the gas 0.56 eV (77%) too low, the 5 splittings on the surface 0.29 eV (31%) too low and the 3 recombinations 0.28 eV (22%) too high. In rev-vdW-DF2, 29 differences between them of over 0.2 eV (0.87 on average) were 58% off, and 86% had the right sign. So rev-vdW-DF2 missed our pass mark (0.2 eV and 25%, with differences under 50% off and 85% right in sign). RPBE met it. Trends between faces are barely tested. No measured case had a halogen, a precursor or a large ligand, or was on Mo or a silicide. That check is of clean faces. Among spectators only two values were checked, water's binding among O on Ru and CO's barrier to burning among O on Rh (with 0.44 of a layer, against the measured 0.5), and the mean absolute error was 0.18 eV (20% of the mean size) in rev-vdW-DF2, 0.33 (37%) in r²SCAN+rVV10, 0.18 (21%) in optB88-vdW and 0.27 (30%) in RPBE. These are too few for a pass."], "members": [{"member": "none", "rev-vdW-DF2": -4.08, "r²SCAN+rVV10": -4.8, "optB88-vdW": -3.93, "RPBE": -1.77}, {"member": "CH2CHCH2*, 4 in the cell, or 2.2 a nm²", "note": "On the lowest proposed path DFT couldn't converge this step's saddle, so the barrier is only an estimate, which may be too high or too low. Its own record lists doubts.", "rev-vdW-DF2": -2.93, "r²SCAN+rVV10": -3.47, "optB88-vdW": -2.91, "RPBE": -0.19}, {"member": "H*, 10 in the cell, or 5.5 a nm²", "note": "Its own record lists doubts.", "rev-vdW-DF2": -2.73, "r²SCAN+rVV10": -3.34, "optB88-vdW": -2.53, "RPBE": -0.25}, {"member": "CO*, 14 in the cell, or 7.7 a nm²", "note": "Its own record lists doubts.", "rev-vdW-DF2": -2.1, "r²SCAN+rVV10": -2.73, "optB88-vdW": -2.11, "RPBE": 1.37}, {"member": "NH*, 14 in the cell, or 7.7 a nm²", "note": "Its own record lists doubts.", "rev-vdW-DF2": -2.35, "r²SCAN+rVV10": -3.04, "optB88-vdW": -2.22, "RPBE": 0.62}], "agreement": {"margin": 0.05, "all methods but RPBE": {"on_each_member's_sign": {"agree": 5, "disagree": 0}, "on_each_pair's_order": {"agree": 10, "disagree": 0}}, "all methods": {"on_each_member's_sign": {"agree": 3, "disagree": 2}, "on_each_pair's_order": {"agree": 9, "disagree": 1}}, "r²SCAN+rVV10 against rev-vdW-DF2": {"on_each_member's_sign": {"agree": 5, "disagree": 0}, "on_each_pair's_order": {"agree": 10, "disagree": 0}, "mean_difference": -0.638, "mean_absolute_difference_as_percent_of_the_mean_size": 22.5, "mean_absolute_difference_in_changes_between_members_as_percent_of_their_mean_size": 9.7}, "optB88-vdW against rev-vdW-DF2": {"on_each_member's_sign": {"agree": 5, "disagree": 0}, "on_each_pair's_order": {"agree": 10, "disagree": 0}, "mean_difference": 0.098, "mean_absolute_difference_as_percent_of_the_mean_size": 3.6, "mean_absolute_difference_in_changes_between_members_as_percent_of_their_mean_size": 12.1}, "RPBE against rev-vdW-DF2": {"on_each_member's_sign": {"agree": 3, "disagree": 2}, "on_each_pair's_order": {"agree": 9, "disagree": 1}, "mean_difference": 2.79, "mean_absolute_difference_as_percent_of_the_mean_size": 98.4, "mean_absolute_difference_in_changes_between_members_as_percent_of_their_mean_size": 61.9}}}]}